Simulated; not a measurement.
{"series": "surface segregation, as its sublattice changes (dopant: Si; crystal: GaSb; face: (110); cover: none)", "what_changes": "its sublattice", "about": "These values are gathered from the members' own records, and the series may have further members that aren't given here. A pair of members is compared in the methods that have both. The methods disagree on it if two put it in opposite orders, each by more than any stated margin, and it's otherwise too close to tell if one is within that margin. Signs are counted likewise. A percentage is null where the mean size is within the margin. Agreement between methods doesn't show that they're right.", "quantities": [{"quantity": "the segregation energy from a deep layer to the lowest site in the outermost layer of the atoms that it replaces, with any cover left in place, in eV", "methods_and_checks": ["Plane-wave PAW DFT on slabs in the DFT code, with no zero-point terms. The structures were relaxed with r²SCAN+rVV10, and any other method is a single point on those. This sort of step missed our check against measurements. Against 6 measured segregation enthalpies on Si(001) and Ge(001), r²SCAN+rVV10 was off by 0.29 eV on average (53% of their mean size), and too low in 4. On the same structures the error was 0.30 eV (53%) in HSE06-D3(BJ), 0.26 eV (47%) in rev-vdW-DF2, 0.28 eV (51%) in RPBE. Of 9 differences over 0.3 eV between those cases, r²SCAN+rVV10 had the right sign in 8, and was off by 0.39 eV (72%) on average. The references are all one laboratory's, from growth that may not have reached equilibrium, and no compound was checked. RPBE has no dispersion term, so can put a state that dispersion binds, as it does a large adsorbed molecule, far too high. The methods' agreement is therefore also counted without it. "], "members": [{"member": "anion sites", "note": "The program warned of one of its states in HSE06-D3(BJ).", "r²SCAN+rVV10": 0.48, "HSE06-D3(BJ)": 0.17, "rev-vdW-DF2": 0.72, "RPBE": 0.71}, {"member": "cation sites", "note": "On a finer k-mesh, r²SCAN+rVV10 gives -0.61 eV. The program warned of one of its states in HSE06-D3(BJ).", "r²SCAN+rVV10": -0.71, "HSE06-D3(BJ)": -0.89, "rev-vdW-DF2": -0.35, "RPBE": -0.33}], "agreement": {"margin": 0.03, "all methods but RPBE": {"on_each_member's_sign": {"agree": 2, "disagree": 0}, "on_each_pair's_order": {"agree": 1, "disagree": 0}}, "all methods": {"on_each_member's_sign": {"agree": 2, "disagree": 0}, "on_each_pair's_order": {"agree": 1, "disagree": 0}}, "HSE06-D3(BJ) against r²SCAN+rVV10": {"on_each_member's_sign": {"agree": 2, "disagree": 0}, "on_each_pair's_order": {"agree": 1, "disagree": 0}, "mean_difference": -0.245, "mean_absolute_difference_as_percent_of_the_mean_size": 41.2, "mean_absolute_difference_in_changes_between_members_as_percent_of_their_mean_size": 10.9}, "rev-vdW-DF2 against r²SCAN+rVV10": {"on_each_member's_sign": {"agree": 2, "disagree": 0}, "on_each_pair's_order": {"agree": 1, "disagree": 0}, "mean_difference": 0.3, "mean_absolute_difference_as_percent_of_the_mean_size": 50.4, "mean_absolute_difference_in_changes_between_members_as_percent_of_their_mean_size": 10.1}, "RPBE against r²SCAN+rVV10": {"on_each_member's_sign": {"agree": 2, "disagree": 0}, "on_each_pair's_order": {"agree": 1, "disagree": 0}, "mean_difference": 0.305, "mean_absolute_difference_as_percent_of_the_mean_size": 51.3, "mean_absolute_difference_in_changes_between_members_as_percent_of_their_mean_size": 12.6}}}, {"quantity": "the segregation energy from a deep layer to the lowest site in the second outermost layer of the atoms that it replaces, with any cover left in place, in eV", "methods_and_checks": ["Plane-wave PAW DFT on slabs in the DFT code, with no zero-point terms. The structures were relaxed with r²SCAN+rVV10, and any other method is a single point on those. This sort of step missed our check against measurements. Against 6 measured segregation enthalpies on Si(001) and Ge(001), r²SCAN+rVV10 was off by 0.29 eV on average (53% of their mean size), and too low in 4. On the same structures the error was 0.30 eV (53%) in HSE06-D3(BJ), 0.26 eV (47%) in rev-vdW-DF2, 0.28 eV (51%) in RPBE. Of 9 differences over 0.3 eV between those cases, r²SCAN+rVV10 had the right sign in 8, and was off by 0.39 eV (72%) on average. The references are all one laboratory's, from growth that may not have reached equilibrium, and no compound was checked. RPBE has no dispersion term, so can put a state that dispersion binds, as it does a large adsorbed molecule, far too high. The methods' agreement is therefore also counted without it. "], "members": [{"member": "anion sites", "note": "The program warned of one of its states in HSE06-D3(BJ).", "r²SCAN+rVV10": 0.01, "HSE06-D3(BJ)": -0.03, "rev-vdW-DF2": 0.07, "RPBE": 0.06}, {"member": "cation sites", "note": "On a finer k-mesh, r²SCAN+rVV10 gives -0.31 eV. The program warned of one of its states in HSE06-D3(BJ).", "r²SCAN+rVV10": -0.33, "HSE06-D3(BJ)": -0.45, "rev-vdW-DF2": -0.12, "RPBE": -0.06}], "agreement": {"margin": 0.03, "all methods but RPBE": {"on_each_member's_sign": {"agree": 1, "disagree": 0, "too_close_to_tell": 1}, "on_each_pair's_order": {"agree": 1, "disagree": 0}}, "all methods": {"on_each_member's_sign": {"agree": 1, "disagree": 0, "too_close_to_tell": 1}, "on_each_pair's_order": {"agree": 1, "disagree": 0}}, "HSE06-D3(BJ) against r²SCAN+rVV10": {"on_each_member's_sign": {"agree": 1, "disagree": 0, "too_close_to_tell": 1}, "on_each_pair's_order": {"agree": 1, "disagree": 0}, "mean_difference": -0.08, "mean_absolute_difference_as_percent_of_the_mean_size": 47.1, "mean_absolute_difference_in_changes_between_members_as_percent_of_their_mean_size": 23.5}, "rev-vdW-DF2 against r²SCAN+rVV10": {"on_each_member's_sign": {"agree": 1, "disagree": 0, "too_close_to_tell": 1}, "on_each_pair's_order": {"agree": 1, "disagree": 0}, "mean_difference": 0.135, "mean_absolute_difference_as_percent_of_the_mean_size": 79.4, "mean_absolute_difference_in_changes_between_members_as_percent_of_their_mean_size": 44.1}, "RPBE against r²SCAN+rVV10": {"on_each_member's_sign": {"agree": 1, "disagree": 0, "too_close_to_tell": 1}, "on_each_pair's_order": {"agree": 1, "disagree": 0}, "mean_difference": 0.16, "mean_absolute_difference_as_percent_of_the_mean_size": 94.1, "mean_absolute_difference_in_changes_between_members_as_percent_of_their_mean_size": 64.7}}}]}